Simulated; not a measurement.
{"formula": "ZrTiCu2Sn4", "space_group": "P4mm", "property": "relaxed structure and formation energy", "method": {"name": "r²SCAN", "program": "dft", "known_error": "On alloys and other crystals with few anions or none in our tests, it missed measured formation enthalpies by 0.05 eV per atom and volumes by 1.5% on average. Its competing phases and elements may have used any of our builds. Put on one zero, their energies agreed within 0.13 meV per atom in nine of ten, but about one magnetic run in fifty ended in another state."}, "notes": ["A learned potential took the relaxation's first steps, and DFT finished it. No distortion of lower symmetry was looked for, except any that an order of spins or orbitals brings, so the crystal may be unstable against one.", "The values with spin–orbit coupling rest on a further run, with no atom moved. All the others leave it out.", "The hull is built from a list of measured and predicted phases of these elements, in the same method. Most of those were relaxed by a learned potential and then loosely by DFT, which in a few left the potential's cell as it was.", "In our tests the cohesive energies of 22 transition metals missed by 0.4 eV per atom on average, and a compound carries its elements' errors in proportion.", "The states at the Fermi level are averaged over about 0.1 eV.", "A label such as Sn1 counts that element's sites, in the structure's order.", "Our list of phases has no other structure of this formula, so none was compared.", "r²SCAN puts grey tin, the reference for Sn, about 0.1 eV per atom too far below white tin, the metal (against the real difference in Mehl et al., arXiv:2010.07168). So a metal's formation energy can be about 0.1 eV too high for each Sn atom, as our fit to measured intermetallics also finds, with a wide scatter. That changes its energy above the hull only where elemental Sn is a competing phase."], "values": {"formation_energy_eV_per_atom": -0.222, "energy_above_hull_meV_per_atom": 38, "cohesive_energy_eV_per_atom": 4.12, "band_gap_eV": 0.0, "states_at_fermi_level_per_eV_per_atom": 0.57, "unenhanced_sommerfeld_coefficient_mJ_per_K2_per_mol_of_atoms": 1.34, "density_g_per_cm3": 7.95, "volume_Å3_per_atom": 19.36, "magnetic_order": "none", "formation_energy_with_spin_orbit_eV_per_atom": -0.221, "band_gap_with_spin_orbit_eV": 0.0, "states_at_fermi_level_with_spin_orbit_per_eV_per_atom": 0.57, "dimensions_of_bonding": 3, "is_polar": true, "nearest_neighbours_Å": {"Cu–Sn": 2.6, "Sn–Sn": 2.92, "Ti–Sn": 2.98, "Zr–Sn": 3.01}, "neighbours": {"Zr": "8 Sn (4 at 3.01 and 4 at 3.12 Å) and 4 Cu at 3.13 Å [distorted cuboctahedron]", "Ti": "8 Sn (4 at 2.98 and 4 at 3.03 Å) and 4 Cu at 3.02 Å [distorted cuboctahedron]", "Cu": "4 Sn (2 at 2.60 and 2 at 2.62 Å), 4 Cu at 2.92 Å, 2 Ti at 3.02 Å and 2 Zr at 3.13 Å [cuboctahedron]", "Sn1": "4 Cu at 2.60 Å, 4 Ti at 2.98 Å and 4 Sn at 3.50 Å", "Sn2": "4 Cu at 2.62 Å and 4 Zr at 3.01 Å", "Sn3": "6 Sn (4 at 2.92 and 2 at 3.50 Å), 2 Ti at 3.03 Å and 2 Zr at 3.12 Å"}, "lowest_mixture_of_other_formulas": [{"formula": "ZrCuSn2", "space_group": "P4/nmm", "share_of_atoms": 0.5, "formation_energy_eV_per_atom": -0.331, "structure_is_by_analogy": true}, {"formula": "Ti2Sn3", "space_group": "Cmce", "share_of_atoms": 0.312, "formation_energy_eV_per_atom": -0.303, "structure_is_from": "the Materials Project"}, {"formula": "Cu", "share_of_atoms": 0.125}, {"formula": "Sn", "share_of_atoms": 0.062}], "energy_above_that_mixture_meV_per_atom": 38}, "structure": {"cell": {"a": 4.123, "c": 9.112}, "sites": [["Zr", "1a", 0, 0, 0], ["Ti", "1b", 0.5, 0.5, 0.4994], ["Cu", "2c", 0.5, 0, 0.7414], ["Sn", "1a", 0, 0, 0.567], ["Sn", "1b", 0.5, 0.5, 0.9183], ["Sn", "2c", 0.5, 0, 0.2564]], "relaxed_in": "r²SCAN", "before_relaxation": {"source": "a calculated one from the Open Quantum Materials Database", "space_group": "P4mm", "cell": {"a": 4.135, "c": 9.173}, "sites": [["Zr", "1a", 0, 0, 0], ["Ti", "1b", 0.5, 0.5, 0.4946], ["Cu", "2c", 0.5, 0, 0.7392], ["Sn", "1a", 0, 0, 0.5602], ["Sn", "1b", 0.5, 0.5, 0.9207], ["Sn", "2c", 0.5, 0, 0.2546]]}}, "notes_on_the_results": {"notes": ["The formation energy is relative to ω-Zr (lower in r²SCAN than its usual form), ω-Ti (lower in r²SCAN than its usual form), fcc Cu and grey Sn.", "No lower state came from starting with parallel or opposed spins."]}, "run_times": {"relaxation_and_ground_state": ["The learned potential PET-MAD, first guess at the structure, which DFT may not use (8 atoms): 17 s on 4 vCPUs (AMD EPYC).", "r²SCAN single point, 12 runs: from 9 s (8 atoms, 200 k-points, light settings) to 47 s (16 atoms, 98 k-points, spin-polarised, light settings) on 4 vCPUs (AMD EPYC), summing to 4.0 min.", "r²SCAN single point (16 atoms, 128 k-points, spin-polarised, light settings): 23 s on 16 vCPUs (AMD EPYC).", "r²SCAN relaxation (8 atoms, 256 k-points, 5 steps): 22 s on 4 vCPUs (AMD EPYC).", "r²SCAN single point with band energies (8 atoms, 294 k-points, bands at 144 k-points): 34 s on 4 vCPUs (AMD EPYC).", "r²SCAN single point with density of states (8 atoms, 128 k-points, 1,024-point k-mesh for the density of states): 26 s on 4 vCPUs (AMD EPYC).", "r²SCAN+SOC single point with density of states (8 atoms, 128 k-points, 1,024-point k-mesh for the density of states): 24 s on 16 vCPUs (AMD EPYC).", "Together these used 35 vCPU-minutes."]}}